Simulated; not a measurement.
{"formula": "Ca2Ge3O8", "space_group": "C2/m", "property": "electronic permittivity and Born charges", "method": {"name": "HSE06 perturbation theory, with the ions held, on the structure from r²SCAN", "program": "dft", "known_error": "In our tests of HSE06 on 19 crystals without moments, the electronic permittivity was typically 2% from the measured one, and at worst 35% too low."}, "notes": ["The indices and the reflectance, at normal incidence, hold well below the gap and above the vibrations, and the polarisability is by Clausius and Mossotti's relation. A single permittivity is a mean over directions, and the single index and the reflectance follow from the mean electronic permittivity. The principal indices are listed lowest first, and the birefringence is their spread.", "Tensors have x along a and y in the plane of a and b, and a Born tensor is that of the atom at its site's listed position, with a row for each direction of the field. An element's sites are numbered in the structure's order.", "The structure's stability wasn't tested in HSE06.", "The remaining notes are on the crystal's structure and ground state.", "The gap in r²SCAN is typically 20 to 30% too narrow, by our tests."], "values": {"electronic_permittivity": 3.27, "refractive_index": 1.81, "principal_refractive_indices": [1.749, 1.83, 1.843], "birefringence": 0.094, "reflectance_below_the_gap": 0.083, "electronic_polarisability_Å3_per_formula_unit": 15.5, "electronic_permittivity_tensor": [[3.08, 0, -0.07], [0, 3.4, 0], [-0.07, 0, 3.33]], "born_charges_e": [{"site": "Ca", "mean": 2.46, "tensor": [[2.91, 0, 0.27], [0, 2.15, 0], [0.32, 0, 2.33]]}, {"site": "Ge1", "mean": 3.76, "tensor": [[3.25, 0, -1.0], [0, 3.68, 0], [-1.02, 0, 4.34]]}, {"site": "Ge2", "mean": 3.67, "tensor": [[2.63, 0, -0.12], [0, 4.6, 0], [-0.16, 0, 3.77]]}, {"site": "O1", "mean": -2.1, "tensor": [[-1.7, 0, 0.01], [0, -2.21, 0], [0.09, 0, -2.39]]}, {"site": "O2", "mean": -1.96, "tensor": [[-1.96, 0, 0.34], [0, -2.43, 0], [0.29, 0, -1.48]]}, {"site": "O3", "mean": -1.98, "tensor": [[-1.75, -0.3, 0], [-0.34, -1.98, 0.09], [-0.01, 0.05, -2.2]]}]}, "structure": {"cell": {"a": 11.143, "b": 5.88, "c": 4.92, "beta": 110.17}, "sites": [["Ca", "4i", 0.2771, 0, 0.8354], ["Ge", "2a", 0, 0, 0], ["Ge", "4h", 0, 0.2642, 0.5], ["O", "4i", 0.0972, 0, 0.4031], ["O", "4i", 0.3948, 0, 0.5387], ["O", "8j", 0.0983, 0.2205, 0.8899]], "relaxed_in": "r²SCAN", "starting_structure": "a calculated one from the Open Quantum Materials Database"}, "ground_state": {"method": "r²SCAN", "program": "dft", "energy_above_hull_meV_per_atom": 18, "magnetic_order": "none"}, "run_times": {"this_property": ["HSE06 single point (13 atoms, 24 k-points): 10 s on 16 vCPUs (Intel Xeon).", "HSE06 DFPT permittivity and Born charges with their ground state, 2 runs (13 atoms): 4.6 min (24 k-points) and 6.8 min (64 k-points) on 16 vCPUs (AMD EPYC).", "Together these used 3.1 vCPU-hours."]}}